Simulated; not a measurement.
{"fragment": "SiI2N(C(CH3)(NCH3))(CH3)", "formula": "SiC4H9N2I2", "face": "δ-Ni₂Si(100)", "about": "Part of a network of reactions for the thermal atomic layer deposition of Ni2Si on itself. The slab was cut from the crystal at rev-vdW-DF2's lattice (a = 5.016, b = 3.715, c = 7.040 Å), and is 6.9 Å thick, with its lowest 44% of atoms held and Ni outermost. In rev-vdW-DF2 it had the lowest surface energy, by only 1 to 3%, of 57 endings of 9 low-index faces that aren't polar, each in its smallest cell, at chemical potentials midway between those of the film's equilibria with its two neighbouring solids. In rev-vdW-DF2's tests of this slab with Cl, CO and an adatom, a finer k-mesh than the energies' moved an energy of adsorption by up to 0.007 eV (0.5%), a wider cell (where the site was the same) by 0.009 eV (0.7%), and more held layers by 0.07 eV (5.0%), where the percentages are of those energies' mean size. The film is taken to be this form of the crystal, though it may grow in another, or be amorphous.", "method": "Plane-wave PAW DFT. rev-vdW-DF2 made the structures and vibrations, from starts that learned potentials proposed, and r²SCAN+rVV10, optB88-vdW and RPBE are single points on those structures. optB88-vdW is close kin to rev-vdW-DF2, so their agreement shows little, and RPBE has no dispersion, so it binds large fragments too weakly. A star marks what is adsorbed. Each fragment is alone in its cell on a clean face, where a film that grows is crowded and rough. Energies are electronic, with no zero-point energy unless they say so. The slab is Ni48Si24, with its lowest 32 atoms held, in a cell of 1.05 nm² by 25 Å, with a dipole correction. Its k-mesh is 2×2 shifted for structures and 3×3 for energies, which are extrapolated from a Gaussian smearing of 0.2 eV. Each energy had a search for lower electronic states. rev-vdW-DF2's also tested for a magnet, and the other methods have spin only where it found one. Free molecules and solids were relaxed in rev-vdW-DF2 too, in cells and meshes of their own, and each method has one cutoff for them and the slab. Atoms count as bonded within 1.22 times the sum of their covalent radii plus 0.1 Å, and hollows of different stacking aren't told apart. Wavenumbers are with the slab held still, so by the reduced mass the stretch of a bond to one of its atoms is too low, by up to about half where that atom is much the lighter.", "search": "The learned potential PET-MAD relaxed 112 starts, which were made by docking it at random sites. It then tried 96 changes to the lowest. Another learned potential relaxed 144 more starts. DFT relaxed 5 of the proposed structures.", "known_errors": ["Against 9 binding energies of H, O and small molecules on Ru, Rh and Ir, derived from measurements, the mean absolute error was 0.33 eV (29% of the mean size) in rev-vdW-DF2, 0.49 (43%) in r²SCAN+rVV10, 0.33 (29%) in optB88-vdW and 0.29 (25%) in RPBE. In rev-vdW-DF2, all of them were too strong. RPBE's error is mostly that of NH₃ and two alkanes, which it binds too weakly or not at all. In rev-vdW-DF2, 7 differences between them of over 0.2 eV (0.61 on average) were 25% off, and 100% had the right sign. So rev-vdW-DF2 missed our pass mark (0.2 eV and 25%, with differences under 50% off and 85% right in sign). Trends between faces are barely tested. No measured case had a halogen, a precursor or a large ligand, or was on Mo or a compound.", "A random 75 early fragments were searched again, about three times as hard and from another seed. In rev-vdW-DF2 that found a state over 0.1 eV lower (3% of a mean formation energy) in 6 of them, by at most 0.8 eV. The larger ones among them had had about 50 to 65 starts on PET-MAD, where later ones have 112."], "first_starts_that_became_something_else_on_PET-MAD": {"SiIN(C(CH3)(NCH3))(CH3)* + I*": 47, "SiN(C(CH3)(NCH3))(CH3)* + 2 I*": 16, "[CH3][N]1[C]2([CH3])[N]([CH3])[Si]12[I]* + I*": 9, "[CH3][N]1[Si]2[N]([CH3])[C]12[CH3]* + 2 I*": 4, "others": 7}, "formation_energy_eV": {"reaction": "4 CH4(g) + 2 NH3(g) + SiH4(g) + 2 HI(g) → SiI2N(C(CH3)(NCH3))(CH3)* + 9.5 H2(g)", "rev-vdW-DF2": -0.31, "r²SCAN+rVV10": -0.06, "optB88-vdW": -0.39, "RPBE": 2.86, "range": "3.25 eV, 359% of their mean size (0.33 eV without RPBE)", "signs": "differ, but only by RPBE's"}, "in_rev-vdW-DF2": {"bonded": "N to 1 Ni (×2); Si to 2 Ni; I to 2 Ni", "bonds_to_the_slab_Å": {"N5–Ni(s)": [1.96], "N11–Ni(s)": [2.04], "Si16–Ni(s)": [2.19, 2.39], "I18–Ni(s)": [2.61, 2.71]}, "own_bonds_Å": {"C1–N5": 1.48, "N5–C6": 1.3, "C6–C7": 1.51, "C6–N11": 1.44, "N11–C12": 1.5, "N11–Si16": 1.91, "Si16–I17": 2.56, "Si16–I18": 2.86}, "bader_charge_e": -0.12, "bader_charges_e": {"C1": 0.29, "N5": -1.09, "C6": 0.93, "C7": 0.02, "N11": -1.29, "C12": 0.28, "Si16": 1.21, "I17": -0.45, "I18": -0.27}, "work_function_eV": {"clean": 4.95, "with_it": 3.92}, "d_band_centre_of_the_bonded_atoms_when_clean_eV": -1.46, "largest_move_of_a_slab_atom_Å": 0.4, "wavenumbers_cm-1": "22 31 46 62 71 78 95 103 127 142 184 188 195 205 237 256 289 336 345 384 427 445 519 577 630 780 934 982 1003 1043 1066 1092 1103 1132 1199 1349 1377 1400 1406 1418 1433 1435 1447 1462 1534 2924 2927 2940 2991 2998 3020 3025 3038 3075", "poses_and_their_eV_above_it_on_the_structures_mesh": [["N to 1 Ni (×2); Si to 2 Ni; I to 2 Ni", 0.0], ["N to 1 Ni; Si to 1 Ni; I to 1 Ni (×2)", 0.17], ["N to 1 Ni and 1 Si; C to 1 Ni; N to 1 Ni; Si to 2 Ni; I to 2 Ni", 0.23], ["N to 1 Ni; Si to 1 Ni and 1 Si; I to 1 Ni", 0.23]], "structure_Å": "C1 0.00 0.00 2.77; H2 -0.53 -0.62 3.51; H3 -0.75 0.45 2.11; H4 0.53 0.81 3.29; N5 0.94 -0.80 1.96; C6 1.77 -1.56 2.63; C7 1.73 -1.61 4.13; H8 2.65 -2.03 4.54; H9 1.61 -0.60 4.55; H10 0.88 -2.22 4.48; N11 2.74 -2.42 2.00; C12 2.76 -3.77 2.65; H13 1.73 -4.16 2.68; H14 3.19 -3.75 3.66; H15 3.36 -4.44 2.03; Si16 4.42 -1.65 1.52; I17 4.93 -0.03 3.43; I18 6.33 -3.71 2.07; Ni(s) 0.51 -0.36 0.10; Ni(s) 2.92 -2.72 -0.01; Ni(s) 4.76 -0.96 -0.52; Ni(s) 7.43 -3.46 -0.40; Ni(s) 5.70 -5.25 0.07"}, "doubts": ["Some of these results are doubtful; see the notes after them."], "notes_on_the_results": {"doubts": ["In DFT 1 of its 5 starts didn't stay whole, and the lowest of those became SiIN(C(CH3)(NCH3))(CH3)* + I*, so this minimum may be a high and short-lived one, whose energy is no guide to how strongly the face binds it."]}, "run_times": ["a search for a fragment's poses with the learned potential PET-MAD (90 atoms): 1,326 s on 16 vCPUs (Intel Xeon).", "relaxations with a learned potential, and not DFT (90 atoms): 32 s on one shared H100.", "rev-vdW-DF2 relaxation of a slab, 6 runs (72 to 90 atoms): 23 to 602 s each on 16 vCPUs (AMD EPYC, Intel Xeon).", "rev-vdW-DF2 single point on a slab, with a search for lower electronic states, 3 runs (72 to 90 atoms): 17 to 370 s each on 16 vCPUs (AMD EPYC).", "r²SCAN+rVV10 single point on a slab, with a search for lower electronic states, 2 runs (72 to 90 atoms): 100 to 516 s each on 16 vCPUs (AMD EPYC, Intel Xeon).", "optB88-vdW single point on a slab, with a search for lower electronic states, 2 runs (72 to 90 atoms): 37 to 47 s each on 16 vCPUs (AMD EPYC).", "RPBE single point on a slab, with a search for lower electronic states, 2 runs (72 to 90 atoms): 30 to 83 s each on 16 vCPUs (AMD EPYC, Intel Xeon).", "rev-vdW-DF2 force constants of an adsorbate by finite differences in the DFT code, 3 runs (90 atoms): 502 to 1,225 s each on 16 vCPUs (AMD EPYC, Intel Xeon)."]}